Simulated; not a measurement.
{"formula": "GaP", "space_group": "F-43m", "property": "the optical frequencies, with the atoms that move in each", "method": {"name": "lattice dynamics at Γ, starting from the crystal as relaxed in LAK", "program": "VASP 6.6.1", "run_in": "LAK", "as_run": ["VASP calculated the vibrations at Γ from displacements in LAK, for the relaxed crystal."], "in_general": "The harmonic frequencies at the zone centre of the primitive cell are calculated in the ground state's own method and magnetic order, for a metal or an insulator. They leave out the longitudinal shift, anharmonicity and the rest of the zone, so they can't show that a crystal is stable. Against 15 or more crystals' measurements, r²SCAN's and HSE06's highest frequency was typically 2 or 3% off, more if soft. Our DFT code gives the force constants, or VASP the forces on displaced atoms, from which our own scripts take them. The scripts impose the crystal's symmetry and the acoustic sum rule, and find the modes."}, "notes": ["VASP calculated the vibrations at Γ from displacements in LAK, for the relaxed crystal."], "structure": {"cell": {"a": 5.516}, "sites": [["Ga", "4a", 0, 0, 0], ["P", "4c", 0.25, 0.25, 0.25]], "relaxed_in": "LAK", "starting_structure": "a measured one from the Crystallography Open Database"}, "values": {"lowest_optical_vibration_at_Γ_in_cm⁻¹": 351, "highest_vibration_at_Γ_without_the_longitudinal_shift_in_cm⁻¹": 351}, "notes_on_the_results": {"notes": ["Optical vibrations at Γ in cm⁻¹: 351 (×3). Its kinetic energy is 69% P and 31% Ga. In a polar crystal these are the transverse frequencies.", "Each element's frequency in cm⁻¹, if one of its atoms moved in every primitive cell, all in step, with the other atoms held, as a root mean square over sites and directions: Ga 195 and P 292. That leaves out the forces between an atom and its own copies, the nearest 3.9 Å away, so an atom that moved alone could be far faster. The root mean square of all the frequencies at Γ, with the three acoustic ones as zero, is 248 cm⁻¹."]}, "run_times": {"this_calculation": ["VASP, LAK forces in one displaced cell for Γ phonons, 4 runs (2 atoms, 7×7×7 k-mesh): 18 to 39 s each on 16 vCPUs, summing to 1.8 min."]}}